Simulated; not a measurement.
{"formula": "IrPdSb", "space_group": "P2_1/m", "property": "optical response and colour of a metal", "method": {"name": "r²SCAN", "program": "dft", "known_error": "In our tests on 21 metals, its reflectance near 633 nm missed the measured one by 4 percentage points in the median, but by 19 to 28 in copper, TiN and AuAl₂, and in an earlier test by 38 in VN."}, "notes": ["The spectrum is that of independent particles, without local fields or spin–orbit coupling. The free electrons' damping isn't calculated, but taken as 0.1 eV. The transitions between bands are smeared by 0.1 eV, and their lifetimes, which would smooth peaks and dips, are left out.", "A reflectance is a flat surface's at normal incidence, and the colour is that of its mirror reflection in daylight. They and ε are means over polarisations. The film is free-standing and has that mean ε, and the sunlight is AM1.5G. The sphere is far smaller than the wavelength, and a value for a range is a mean over photon energy.", "The lowest plasmon is taken as the first energy at which ε₁ rises through zero with an ε₂ under 2, or under 5 if that zero is sharp. The strongest peak of energy loss can lie far higher. Over 8 eV ε₁ often grazes zero, so the plasmon can be many eV wide, and another zero could have counted. Its energy hasn't been tested against measurement."], "values": {"unscreened_plasma_energy_of_free_electrons_eV": 3.04, "least_unscreened_plasma_energy_over_polarisations_eV": 2.89, "polarisation_of_plasmon_and_onset": "none, as they are those of the mean ε", "lowest_plasmon_eV": 20.87, "interband_onset_eV": null, "reflectance_percent": {"450 nm": 54, "550 nm": 57, "633 nm": 55, "650 nm": 56}, "permittivity_at_633_nm": {"ε1": 7.4, "ε2": 27}, "interband_ε2": {"0.5 eV": 39, "0.75 eV": 30, "1 eV": 18, "1.25 eV": 19, "1.5 eV": 25, "2 eV": 26, "3 eV": 14, "5 eV": 7.6}, "colour_CIELAB": {"L*": 80, "a*": -3, "b*": 2, "C*": 4}, "sunlight_absorbed_by_an_opaque_piece_percent": 46, "daylight_through_a_10_nm_film_percent": 17, "width_of_hyperbolic_range_eV": 0.0, "absorption_of_a_small_sphere_in_water_um2_per_um3": {"400 to 700 nm": 13, "700 to 1350 nm": 3.7}, "mean_interband_ε2_from_800_to_2500_nm": 26}, "structure": {"cell": {"a": 4.14, "b": 4.051, "c": 6.361, "beta": 96.1}, "sites": [["Ir", "2e", 0.2495, 0.25, 0.4976], ["Pd", "2e", 0.8305, 0.25, 0.8454], ["Sb", "2e", 0.705, 0.25, 0.2373]], "relaxed_in": "r²SCAN", "starting_structure": "a calculated one from the Alexandria database"}, "ground_state": {"method": "r²SCAN", "program": "dft", "energy_above_hull_meV_per_atom": 91, "magnetic_order": "none"}, "notes_on_the_results": {"notes": ["The free electrons' plasma energy is 3.04 eV (3.2 along b, 3.1 perpendicular to the bc plane and 2.9 along c). The mean ε₁ first rises through zero at 0.40 eV, but with an ε₂ of 37 that is too damped to count as a plasmon. The lowest zero that is sharp, or has little loss, is the plasmon at 20.87 eV.", "Up to 8 eV, the mean ε₂ of the transitions between bands has local peaks of 47 at 0.6 eV and 28 at 1.8 eV. It is already over 1 at 0.3 eV, the lowest energy that is looked at, so no onset is given. A clear window, in which it stays under 1 just above the plasmon, is looked for only where the plasmon lies under 5 eV.", "At 633 nm, by axis, ε is −0.77 + 26i at 3° from c, 11 + 29i along b and 12 + 25i nearly perpendicular to the bc plane. Depending on the polarisation, the reflectance runs from 53 to 58%, a contrast of 5 points.", "The absorption of a small sphere of it in water has no strong, clear peak between 0.5 and 5 eV, but rises to 55 μm² per μm³ by 5 eV. The sphere's plasmon needs ε₁ near −3.5 and a small ε₂.", "From 2.87 eV to 5.42 eV, ε₁ is negative for one polarisation and positive for another, and that is the widest of several such stretches. But to count as hyperbolic it has to be larger in size than ε₂ in both, and no such range is 0.05 eV wide. Within that stretch it comes nearest at 3.88 eV, where ε is −2.7 + 11i at 9° from a and 2.8 + 9.4i nearly perpendicular to the ab plane."]}, "run_times": {"this_property": ["r²SCAN single point with independent-particle optics (6 atoms, 560 k-points, 280-point k-mesh for the optics, 104 bands, k·p interpolation between the k-points): 97 s on 4 vCPUs (AMD EPYC)."]}}